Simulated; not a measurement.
{"material": "amorphous Tm₀.₇La₀.₃O₁.₂₉N₀.₁₄ on GaN", "family": "amorphous insulators on GaN and silicon carbide", "design": {"channel": "GaN", "host": "Tm", "guest": "La", "share": 0.3, "nitrogen": 0.1}, "what": "one periodic stack of amorphous Tm₀.₇La₀.₃O₁.₂₉N₀.₁₄ and GaN(0001), with two interfaces", "formula": "Ga120La13Tm30H18N127O63", "method": "Quenched from the melt with the learned potential PET-MAD, and partly relaxed in r²SCAN (our DFT code) with the channel's inner planes held. The barriers use this stack's line-up, HSE06 edges for the channel, and dielectric-dependent PBE0 edges for the vibrating glass. The channel is two mirrored halves, whose backs are capped with hydrogen and face each other across a gap.", "check_against_measurements": {"summary": "Barriers for holes were compared with 18 photoemission values from three groups, mostly of simple oxides on GaN. A change of insulator within one group's values was 0.63 eV off, against 1.03 eV for predicting no change, but among the metal oxides alone it was hardly better than predicting no change. Barriers for electrons failed the same check (1.6 eV off, no better than no change), and oxynitrides, the interface's own dipole and the other properties are unchecked.", "properties": {"barrier for holes": {"bar": "missed, with an error in a change of 0.63 eV, where 0.5 was allowed and predicting no change gives 1.03", "least_change_taken_as_resolved": "0.65 eV"}}, "failed": {"barrier for electrons": "an error in a change of 1.63 eV, against a bar of 0.50 and 1.60 for predicting no change"}}, "known_limit": "Against 12 measured cases on GaN and SiC, ten of this method's conduction edges were within about 0.8 eV, as often high as low. MgO's was about 3 eV too low, and that of an oxide of Al and Ti 1.5 eV too high. So a change in the barrier for electrons between insulators was no better than predicting none. Where our DFT code holds a lanthanide's 4f shell in the core, it uses pslibrary's PAW files with an added f projector. That projector was set by agreement with VASP, so a repeat in VASP isn't wholly independent.", "caveats": ["The learned potential treated Tm as Lu. DFT has Tm with its 4f shell in the core, so the edges leave out any 4f levels.", "By our own rule, a cell is partly crystallised if its cations' strongest Bragg peak is over half a perfect crystal's. Glassy ones have 0.15 to 0.4 of it, and some lie between.", "The hybrid's gaps of these glasses can miss those of real films by about 2 eV either way. Silica's is 9.9 eV against a measured 8.9 (Afanas'ev and Stesmans, 2000), and MgO's barriers on GaN are 2.3 eV for holes and 0.1 for electrons, against a measured 1.2 and 2.8 (Supardan and colleagues, 2019)."], "quench_ps": 13.8, "partly_crystallised": false, "strongest_bragg_peak_of_the_cations": 0.313, "barriers_ev": {"electrons": 1.877, "holes": -0.838}, "r2scan_gap_at_one_k_point_ev": 0.269, "largest_force_left_ev_angstrom": 0.103, "structure_from_learned_potential": {"lattice_angstrom": [[9.567, 5.524, 0.0], [-9.567, 5.524, 0.0], [0.0, 0.0, 47.896]], "sites_fractional": [["Ga", 0.0046, 0.5053, 0.588], ["Ga", 0.1656, 0.8378, 0.5906], ["Ga", 0.9997, 0.9982, 0.5786], ["Ga", 0.165, 0.3333, 0.5868], ["Ga", 0.3354, 0.668, 0.5843], ["Ga", 0.3439, 0.1718, 0.5871], ["Ga", 0.5041, 0.5044, 0.5879], ["Ga", 0.6691, 0.8355, 0.587], ["Ga", 0.494, 0.9953, 0.5851], ["Ga", 0.6706, 0.3332, 0.5749], ["Ga", 0.8275, 0.6609, 0.5871], ["Ga", 0.8385, 0.1701, 0.5806], ["N", 0.1674, 0.6725, 0.5736], ["N", 0.3301, 0.0008, 0.5727], ["N", 0.1703, 0.1674, 0.5739], ["N", 0.3348, 0.4964, 0.5729], ["N", 0.5038, 0.834, 0.5718], ["N", 0.5047, 0.3393, 0.5719], ["N", 0.6669, 0.6682, 0.5731], ["N", 0.8343, 0.9991, 0.5704], ["N", 0.6642, 0.1627, 0.5707], ["N", 0.8387, 0.5017, 0.5715], ["N", 0.9955, 0.8279, 0.5731], ["N", 0.0061, 0.3418, 0.5715], ["Ga", 0.1668, 0.6681, 0.5325], ["Ga", 0.3319, 0.9992, 0.5322], ["Ga", 0.1687, 0.1687, 0.5313], ["Ga", 0.3339, 0.4998, 0.532], ["Ga", 0.5007, 0.8331, 0.5314], ["Ga", 0.4976, 0.3344, 0.5305], ["Ga", 0.6664, 0.6669, 0.5322], ["Ga", 0.8317, 0.9983, 0.5299], ["Ga", 0.6653, 0.1633, 0.5296], ["Ga", 0.8376, 0.5034, 0.5304], ["Ga", 0.0002, 0.8306, 0.5315], ["Ga", 0.0026, 0.3365, 0.5312], ["N", 0.0, 0.5, 0.5182], ["N", 0.1667, 0.8333, 0.5182], ["N", 0.0, 0.0, 0.5182], ["N", 0.1667, 0.3333, 0.5182], ["N", 0.3333, 0.6667, 0.5182], ["N", 0.3333, 0.1667, 0.5182], ["N", 0.5, 0.5, 0.5182], ["N", 0.6667, 0.8333, 0.5182], ["N", 0.5, 0.0, 0.5182], ["N", 0.6667, 0.3333, 0.5182], ["N", 0.8333, 0.6667, 0.5182], ["N", 0.8333, 0.1667, 0.5182], ["Ga", 0.0, 0.5, 0.4774], ["Ga", 0.1667, 0.8333, 0.4774], ["Ga", 0.0, 0.0, 0.4774], ["Ga", 0.1667, 0.3333, 0.4774], ["Ga", 0.3333, 0.6667, 0.4774], ["Ga", 0.3333, 0.1667, 0.4774], ["Ga", 0.5, 0.5, 0.4774], ["Ga", 0.6667, 0.8333, 0.4774], ["Ga", 0.5, 0.0, 0.4774], ["Ga", 0.6667, 0.3333, 0.4774], ["Ga", 0.8333, 0.6667, 0.4774], ["Ga", 0.8333, 0.1667, 0.4774], ["N", 0.1667, 0.6667, 0.464], ["N", 0.3333, 1.0, 0.464], ["N", 0.1667, 0.1667, 0.464], ["N", 0.3333, 0.5, 0.464], ["N", 0.5, 0.8333, 0.464], ["N", 0.5, 0.3333, 0.464], ["N", 0.6667, 0.6667, 0.464], ["N", 0.8333, 1.0, 0.464], ["N", 0.6667, 0.1667, 0.464], ["N", 0.8333, 0.5, 0.464], ["N", 0.0, 0.8333, 0.464], ["N", 1.0, 0.3333, 0.464], ["Ga", 0.1667, 0.6667, 0.4231], ["Ga", 0.3333, 1.0, 0.4231], ["Ga", 0.1667, 0.1667, 0.4231], ["Ga", 0.3333, 0.5, 0.4231], ["Ga", 0.5, 0.8333, 0.4231], ["Ga", 0.5, 0.3333, 0.4231], ["Ga", 0.6667, 0.6667, 0.4231], ["Ga", 0.8333, 1.0, 0.4231], ["Ga", 0.6667, 0.1667, 0.4231], ["Ga", 0.8333, 0.5, 0.4231], ["Ga", 0.0, 0.8333, 0.4231], ["Ga", 1.0, 0.3333, 0.4231], ["N", 0.0, 0.5, 0.4098], ["N", 0.1667, 0.8333, 0.4098], ["N", 0.0, 0.0, 0.4098], ["N", 0.1667, 0.3333, 0.4098], ["N", 0.3333, 0.6667, 0.4098], ["N", 0.3333, 0.1667, 0.4098], ["N", 0.5, 0.5, 0.4098], ["N", 0.6667, 0.8333, 0.4098], ["N", 0.5, 0.0, 0.4098], ["N", 0.6667, 0.3333, 0.4098], ["N", 0.8333, 0.6667, 0.4098], ["N", 0.8333, 0.1667, 0.4098], ["Ga", 0.0, 0.5, 0.3689], ["Ga", 0.1667, 0.8333, 0.3689], ["Ga", 0.0, 0.0, 0.3689], ["Ga", 0.1667, 0.3333, 0.3689], ["Ga", 0.3333, 0.6667, 0.3689], ["Ga", 0.3333, 0.1667, 0.3689], ["Ga", 0.5, 0.5, 0.3689], ["Ga", 0.6667, 0.8333, 0.3689], ["Ga", 0.5, 0.0, 0.3689], ["Ga", 0.6667, 0.3333, 0.3689], ["Ga", 0.8333, 0.6667, 0.3689], ["Ga", 0.8333, 0.1667, 0.3689], ["N", 0.1667, 0.6667, 0.3555], ["N", 0.3333, 1.0, 0.3555], ["N", 0.1667, 0.1667, 0.3555], ["N", 0.3333, 0.5, 0.3555], ["N", 0.5, 0.8333, 0.3555], ["N", 0.5, 0.3333, 0.3555], ["N", 0.6667, 0.6667, 0.3555], ["N", 0.8333, 1.0, 0.3555], ["N", 0.6667, 0.1667, 0.3555], ["N", 0.8333, 0.5, 0.3555], ["N", 0.0, 0.8333, 0.3555], ["N", 1.0, 0.3333, 0.3555], ["H", 0.3333, 1.0, 0.3342], ["H", 0.1667, 0.1667, 0.3342], ["H", 0.3333, 0.5, 0.3342], ["H", 0.5, 0.8333, 0.3342], ["H", 0.6667, 0.6667, 0.3342], ["H", 0.6667, 0.1667, 0.3342], ["H", 0.8333, 0.5, 0.3342], ["H", 0.0, 0.8333, 0.3342], ["H", 1.0, 0.3333, 0.3342], ["Ga", 0.0033, 0.5091, 0.9951], ["Ga", 0.1674, 0.8312, 0.0088], ["Ga", 0.9939, 0.9975, 0.9999], ["Ga", 0.1705, 0.3392, 0.9997], ["Ga", 0.3377, 0.6728, 0.0001], ["Ga", 0.3245, 0.1608, 0.0009], ["Ga", 0.4999, 0.4898, 0.9978], ["Ga", 0.6658, 0.8325, 0.9988], ["Ga", 0.5071, 0.0075, 0.9977], ["Ga", 0.671, 0.3322, 0.0015], ["Ga", 0.8324, 0.6627, 0.008], ["Ga", 0.8444, 0.1774, 0.9997], ["N", 0.1681, 0.6653, 0.0142], ["N", 0.3348, 0.9993, 0.0137], ["N", 0.1608, 0.1654, 0.0135], ["N", 0.3405, 0.5044, 0.0124], ["N", 0.5041, 0.8391, 0.0131], ["N", 0.4972, 0.3256, 0.0134], ["N", 0.6647, 0.6639, 0.0123], ["N", 0.8309, 0.0003, 0.013], ["N", 0.6729, 0.1679, 0.0139], ["N", 0.8368, 0.4996, 0.0145], ["N", 0.9994, 0.833, 0.0141], ["N", 0.0068, 0.3451, 0.0129], ["Ga", 0.1664, 0.663, 0.0551], ["Ga", 0.3367, 0.0024, 0.0551], ["Ga", 0.1659, 0.1672, 0.0542], ["Ga", 0.3342, 0.5003, 0.0536], ["Ga", 0.5007, 0.8347, 0.0537], ["Ga", 0.4999, 0.3329, 0.0541], ["Ga", 0.6636, 0.6663, 0.0546], ["Ga", 0.8323, 0.0005, 0.0539], ["Ga", 0.6677, 0.1661, 0.0542], ["Ga", 0.8345, 0.4976, 0.0552], ["Ga", 0.9999, 0.8351, 0.0563], ["Ga", 0.0009, 0.335, 0.0535], ["N", 0.0, 0.5, 0.0676], ["N", 0.1667, 0.8333, 0.0676], ["N", 0.0, 0.0, 0.0676], ["N", 0.1667, 0.3333, 0.0676], ["N", 0.3333, 0.6667, 0.0676], ["N", 0.3333, 0.1667, 0.0676], ["N", 0.5, 0.5, 0.0676], ["N", 0.6667, 0.8333, 0.0676], ["N", 0.5, 0.0, 0.0676], ["N", 0.6667, 0.3333, 0.0676], ["N", 0.8333, 0.6667, 0.0676], ["N", 0.8333, 0.1667, 0.0676], ["Ga", 0.0, 0.5, 0.1085], ["Ga", 0.1667, 0.8333, 0.1085], ["Ga", 0.0, 0.0, 0.1085], ["Ga", 0.1667, 0.3333, 0.1085], ["Ga", 0.3333, 0.6667, 0.1085], ["Ga", 0.3333, 0.1667, 0.1085], ["Ga", 0.5, 0.5, 0.1085], ["Ga", 0.6667, 0.8333, 0.1085], ["Ga", 0.5, 0.0, 0.1085], ["Ga", 0.6667, 0.3333, 0.1085], ["Ga", 0.8333, 0.6667, 0.1085], ["Ga", 0.8333, 0.1667, 0.1085], ["N", 0.1667, 0.6667, 0.1218], ["N", 0.3333, 1.0, 0.1218], ["N", 0.1667, 0.1667, 0.1218], ["N", 0.3333, 0.5, 0.1218], ["N", 0.5, 0.8333, 0.1218], ["N", 0.5, 0.3333, 0.1218], ["N", 0.6667, 0.6667, 0.1218], ["N", 0.8333, 1.0, 0.1218], ["N", 0.6667, 0.1667, 0.1218], ["N", 0.8333, 0.5, 0.1218], ["N", 0.0, 0.8333, 0.1218], ["N", 1.0, 0.3333, 0.1218], ["Ga", 0.1667, 0.6667, 0.1627], ["Ga", 0.3333, 1.0, 0.1627], ["Ga", 0.1667, 0.1667, 0.1627], ["Ga", 0.3333, 0.5, 0.1627], ["Ga", 0.5, 0.8333, 0.1627], ["Ga", 0.5, 0.3333, 0.1627], ["Ga", 0.6667, 0.6667, 0.1627], ["Ga", 0.8333, 1.0, 0.1627], ["Ga", 0.6667, 0.1667, 0.1627], ["Ga", 0.8333, 0.5, 0.1627], ["Ga", 0.0, 0.8333, 0.1627], ["Ga", 1.0, 0.3333, 0.1627], ["N", 0.0, 0.5, 0.176], ["N", 0.1667, 0.8333, 0.176], ["N", 0.0, 0.0, 0.176], ["N", 0.1667, 0.3333, 0.176], ["N", 0.3333, 0.6667, 0.176], ["N", 0.3333, 0.1667, 0.176], ["N", 0.5, 0.5, 0.176], ["N", 0.6667, 0.8333, 0.176], ["N", 0.5, 0.0, 0.176], ["N", 0.6667, 0.3333, 0.176], ["N", 0.8333, 0.6667, 0.176], ["N", 0.8333, 0.1667, 0.176], ["Ga", 0.0, 0.5, 0.2169], ["Ga", 0.1667, 0.8333, 0.2169], ["Ga", 0.0, 0.0, 0.2169], ["Ga", 0.1667, 0.3333, 0.2169], ["Ga", 0.3333, 0.6667, 0.2169], ["Ga", 0.3333, 0.1667, 0.2169], ["Ga", 0.5, 0.5, 0.2169], ["Ga", 0.6667, 0.8333, 0.2169], ["Ga", 0.5, 0.0, 0.2169], ["Ga", 0.6667, 0.3333, 0.2169], ["Ga", 0.8333, 0.6667, 0.2169], ["Ga", 0.8333, 0.1667, 0.2169], ["N", 0.1667, 0.6667, 0.2303], ["N", 0.3333, 1.0, 0.2303], ["N", 0.1667, 0.1667, 0.2303], ["N", 0.3333, 0.5, 0.2303], ["N", 0.5, 0.8333, 0.2303], ["N", 0.5, 0.3333, 0.2303], ["N", 0.6667, 0.6667, 0.2303], ["N", 0.8333, 1.0, 0.2303], ["N", 0.6667, 0.1667, 0.2303], ["N", 0.8333, 0.5, 0.2303], ["N", 0.0, 0.8333, 0.2303], ["N", 1.0, 0.3333, 0.2303], ["H", 0.3333, 1.0, 0.2516], ["H", 0.1667, 0.1667, 0.2516], ["H", 0.3333, 0.5, 0.2516], ["H", 0.5, 0.8333, 0.2516], ["H", 0.6667, 0.6667, 0.2516], ["H", 0.6667, 0.1667, 0.2516], ["H", 0.8333, 0.5, 0.2516], ["H", 0.0, 0.8333, 0.2516], ["H", 1.0, 0.3333, 0.2516], ["O", 0.1135, 0.7114, 0.6905], ["O", 0.6838, 0.3473, 0.9638], ["La", 0.1296, 0.4913, 0.7978], ["Tm", 0.9699, 0.3212, 0.6463], ["O", 0.0774, 0.2154, 0.7505], ["La", 0.3316, 0.3638, 0.7548], ["Tm", 0.581, 0.2073, 0.879], ["O", 0.2249, 0.5325, 0.904], ["O", 0.6052, 0.1933, 0.7236], ["O", 0.7437, 0.2469, 0.6619], ["N", 0.7317, 0.3768, 0.8482], ["Tm", 0.5954, 0.9893, 0.7139], ["O", 0.8503, 0.6256, 0.8986], ["O", 0.8758, 0.3628, 0.9083], ["O", 0.2723, 0.5488, 0.7468], ["O", 0.2927, 0.1316, 0.9626], ["O", 0.3043, 0.7379, 0.7944], ["O", 0.3857, 0.2077, 0.6244], ["O", 0.6248, 0.0582, 0.8609], ["Tm", 0.8779, 0.1723, 0.7665], ["O", 0.2834, 0.0423, 0.8023], ["O", 0.0997, 0.2522, 0.9074], ["O", 0.2253, 0.8263, 0.8687], ["O", 0.7992, 0.998, 0.909], ["O", 0.2847, 0.3858, 0.7996], ["La", 0.7428, 0.5055, 0.797], ["O", 0.602, 0.3706, 0.9073], ["La", 0.9586, 0.4849, 0.8682], ["Tm", 0.2275, 0.0169, 0.8778], ["Tm", 0.1979, 0.3718, 0.869], ["O", 0.4649, 0.8296, 0.9087], ["O", 0.7194, 0.582, 0.7456], ["O", 0.8728, 0.7597, 0.7942], ["La", 0.405, 0.9297, 0.8253], ["Tm", 0.4292, 0.7518, 0.7604], ["O", 0.9496, 0.5003, 0.7291], ["O", 0.979, 0.8586, 0.7384], ["Tm", 0.9719, 0.6767, 0.6521], ["Tm", 0.7729, 0.2144, 0.8287], ["Tm", 0.7503, 0.8425, 0.6653], ["O", 0.2856, 0.1332, 0.7482], ["O", 0.0597, 0.9845, 0.9052], ["Tm", 0.7474, 0.8204, 0.8172], ["Tm", 0.8027, 0.323, 0.7053], ["O", 0.1545, 0.3342, 0.6258], ["La", 0.0751, 0.9888, 0.7793], ["La", 0.6389, 0.3914, 0.6455], ["O", 0.7982, 0.6037, 0.6238], ["N", 0.9654, 0.2769, 0.8538], ["Tm", 0.7505, 0.7788, 0.756], ["Tm", 0.046, 0.3862, 0.9356], ["La", 0.3321, 0.8037, 0.6566], ["Tm", 0.9644, 0.0981, 0.8759], ["Tm", 0.8165, 0.4787, 0.9324], ["Tm", 0.4381, 0.5772, 0.8248], ["Tm", 0.6479, 0.5314, 0.8745], ["Tm", 0.1479, 0.5485, 0.7108], ["La", 0.3195, 0.8732, 0.9368], ["O", 0.1592, 0.1077, 0.6873], ["Tm", 0.3337, 0.4977, 0.6443], ["N", 0.0058, 0.5456, 0.9571], ["La", 0.4941, 0.1423, 0.7656], ["O", 0.491, 0.9874, 0.6228], ["O", 0.0233, 0.3479, 0.6905], ["O", 0.4947, 0.7701, 0.8462], ["Tm", 0.637, 0.8838, 0.8788], ["O", 0.5744, 0.8896, 0.6751], ["O", 0.3879, 0.0877, 0.9087], ["O", 0.3423, 0.6588, 0.622], ["O", 0.3521, 0.01, 0.676], ["O", 0.4137, 0.1322, 0.8518], ["O", 0.8673, 0.0562, 0.6696], ["La", 0.4412, 0.6059, 0.9349], ["O", 0.3412, 0.7001, 0.9623], ["O", 0.3003, 0.5886, 0.679], ["O", 0.8827, 0.7714, 0.6791], ["O", 0.9742, 0.9657, 0.9621], ["O", 0.8709, 0.1903, 0.9612], ["O", 0.503, 0.4639, 0.9598], ["O", 0.6023, 0.0633, 0.7979], ["O", 0.1661, 0.1526, 0.8537], ["O", 0.1805, 0.3395, 0.9613], ["O", 0.6212, 0.6851, 0.8987], ["O", 0.4133, 0.4239, 0.8567], ["Tm", 0.3122, 0.6993, 0.8748], ["O", 0.7001, 0.8627, 0.6244], ["Tm", 0.8859, 0.646, 0.716], ["Tm", 0.0051, 0.1532, 0.7037], ["N", 0.5123, 0.0368, 0.9586], ["O", 0.5101, 0.4997, 0.627], ["O", 0.6556, 0.6088, 0.8321], ["O", 0.6625, 0.8251, 0.9597], ["N", 0.8837, 0.3452, 0.7915], ["Tm", 0.4917, 0.2461, 0.9433], ["La", 0.8466, 0.814, 0.9235], ["La", 0.2171, 0.9579, 0.7144], ["O", 0.8472, 0.1715, 0.6176], ["O", 0.8146, 0.1369, 0.7245], ["O", 0.5679, 0.7037, 0.7869], ["O", 0.6196, 0.8324, 0.7338], ["N", 0.1446, 0.8522, 0.6291], ["N", 0.2211, 0.544, 0.8427], ["Tm", 0.6775, 0.0468, 0.6433], ["O", 0.852, 0.9857, 0.7847], ["Tm", 0.2333, 0.058, 0.65], ["O", 0.508, 0.3403, 0.789], ["Tm", 0.695, 0.0205, 0.944], ["Tm", 0.3532, 0.2447, 0.8254], ["Tm", 0.1285, 0.1402, 0.9408], ["O", 0.7867, 0.4921, 0.6817], ["O", 0.991, 0.5035, 0.627], ["O", 0.4025, 0.9086, 0.7375], ["O", 0.8164, 0.9151, 0.8552]]}, "structure_after_r2scan": {"lattice_angstrom": [[9.567, 5.524, 0.0], [-9.567, 5.524, 0.0], [0.0, 0.0, 47.896]], "sites_fractional": [["Ga", 0.0054, 0.5063, 0.5879], ["Ga", 0.1628, 0.838, 0.5902], ["Ga", 0.9983, 0.9957, 0.5798], ["Ga", 0.1646, 0.3327, 0.587], ["Ga", 0.3351, 0.6683, 0.5843], ["Ga", 0.3423, 0.171, 0.5873], ["Ga", 0.5043, 0.5041, 0.5886], ["Ga", 0.6685, 0.8343, 0.5882], ["Ga", 0.4934, 0.9953, 0.5852], ["Ga", 0.6716, 0.3344, 0.576], ["Ga", 0.8256, 0.6574, 0.5871], ["Ga", 0.8399, 0.1694, 0.5819], ["N", 0.1678, 0.6731, 0.5733], ["N", 0.3298, 0.0012, 0.5725], ["N", 0.1684, 0.166, 0.5737], ["N", 0.3348, 0.4964, 0.573], ["N", 0.5043, 0.8344, 0.572], ["N", 0.5048, 0.3389, 0.5721], ["N", 0.666, 0.6677, 0.5732], ["N", 0.8334, 0.9978, 0.5709], ["N", 0.6661, 0.1636, 0.5713], ["N", 0.8397, 0.5009, 0.571], ["N", 0.9924, 0.8257, 0.5726], ["N", 0.0057, 0.3412, 0.5717], ["Ga", 0.1668, 0.6682, 0.5327], ["Ga", 0.3318, 0.9992, 0.5323], ["Ga", 0.1681, 0.1682, 0.5318], ["Ga", 0.3339, 0.4996, 0.5324], ["Ga", 0.501, 0.8331, 0.5318], ["Ga", 0.498, 0.3346, 0.531], ["Ga", 0.6664, 0.6671, 0.5326], ["Ga", 0.8316, 0.9981, 0.5306], ["Ga", 0.6657, 0.1637, 0.5303], ["Ga", 0.8375, 0.5031, 0.5306], ["Ga", 0.9996, 0.8305, 0.5317], ["Ga", 0.0024, 0.3365, 0.5316], ["N", 0.0, 0.5, 0.5182], ["N", 0.1667, 0.8333, 0.5182], ["N", 0.0, 0.0, 0.5182], ["N", 0.1667, 0.3333, 0.5182], ["N", 0.3333, 0.6667, 0.5182], ["N", 0.3333, 0.1667, 0.5182], ["N", 0.5, 0.5, 0.5182], ["N", 0.6667, 0.8333, 0.5182], ["N", 0.5, 0.0, 0.5182], ["N", 0.6667, 0.3333, 0.5182], ["N", 0.8333, 0.6667, 0.5182], ["N", 0.8333, 0.1667, 0.5182], ["Ga", 0.0, 0.5, 0.4774], ["Ga", 0.1667, 0.8333, 0.4774], ["Ga", 0.0, 0.0, 0.4774], ["Ga", 0.1667, 0.3333, 0.4774], ["Ga", 0.3333, 0.6667, 0.4774], ["Ga", 0.3333, 0.1667, 0.4774], ["Ga", 0.5, 0.5, 0.4774], ["Ga", 0.6667, 0.8333, 0.4774], ["Ga", 0.5, 0.0, 0.4774], ["Ga", 0.6667, 0.3333, 0.4774], ["Ga", 0.8333, 0.6667, 0.4774], ["Ga", 0.8333, 0.1667, 0.4774], ["N", 0.1667, 0.6667, 0.464], ["N", 0.3333, 1.0, 0.464], ["N", 0.1667, 0.1667, 0.464], ["N", 0.3333, 0.5, 0.464], ["N", 0.5, 0.8333, 0.464], ["N", 0.5, 0.3333, 0.464], ["N", 0.6667, 0.6667, 0.464], ["N", 0.8333, 1.0, 0.464], ["N", 0.6667, 0.1667, 0.464], ["N", 0.8333, 0.5, 0.464], ["N", 0.0, 0.8333, 0.464], ["N", 1.0, 0.3333, 0.464], ["Ga", 0.1667, 0.6667, 0.4231], ["Ga", 0.3333, 1.0, 0.4231], ["Ga", 0.1667, 0.1667, 0.4231], ["Ga", 0.3333, 0.5, 0.4231], ["Ga", 0.5, 0.8333, 0.4231], ["Ga", 0.5, 0.3333, 0.4231], ["Ga", 0.6667, 0.6667, 0.4231], ["Ga", 0.8333, 1.0, 0.4231], ["Ga", 0.6667, 0.1667, 0.4231], ["Ga", 0.8333, 0.5, 0.4231], ["Ga", 0.0, 0.8333, 0.4231], ["Ga", 1.0, 0.3333, 0.4231], ["N", 0.0, 0.5, 0.4098], ["N", 0.1667, 0.8333, 0.4098], ["N", 0.0, 0.0, 0.4098], ["N", 0.1667, 0.3333, 0.4098], ["N", 0.3333, 0.6667, 0.4098], ["N", 0.3333, 0.1667, 0.4098], ["N", 0.5, 0.5, 0.4098], ["N", 0.6667, 0.8333, 0.4098], ["N", 0.5, 0.0, 0.4098], ["N", 0.6667, 0.3333, 0.4098], ["N", 0.8333, 0.6667, 0.4098], ["N", 0.8333, 0.1667, 0.4098], ["Ga", 0.0, 0.5, 0.3689], ["Ga", 0.1667, 0.8333, 0.3689], ["Ga", 0.0, 0.0, 0.3689], ["Ga", 0.1667, 0.3333, 0.3689], ["Ga", 0.3333, 0.6667, 0.3689], ["Ga", 0.3333, 0.1667, 0.3689], ["Ga", 0.5, 0.5, 0.3689], ["Ga", 0.6667, 0.8333, 0.3689], ["Ga", 0.5, 0.0, 0.3689], ["Ga", 0.6667, 0.3333, 0.3689], ["Ga", 0.8333, 0.6667, 0.3689], ["Ga", 0.8333, 0.1667, 0.3689], ["N", 0.1667, 0.6667, 0.3555], ["N", 0.3333, 1.0, 0.3555], ["N", 0.1667, 0.1667, 0.3555], ["N", 0.3333, 0.5, 0.3555], ["N", 0.5, 0.8333, 0.3555], ["N", 0.5, 0.3333, 0.3555], ["N", 0.6667, 0.6667, 0.3555], ["N", 0.8333, 1.0, 0.3555], ["N", 0.6667, 0.1667, 0.3555], ["N", 0.8333, 0.5, 0.3555], ["N", 0.0, 0.8333, 0.3555], ["N", 1.0, 0.3333, 0.3555], ["H", 0.3333, 1.0, 0.3342], ["H", 0.1667, 0.1667, 0.3342], ["H", 0.3333, 0.5, 0.3342], ["H", 0.5, 0.8333, 0.3342], ["H", 0.6667, 0.6667, 0.3342], ["H", 0.6667, 0.1667, 0.3342], ["H", 0.8333, 0.5, 0.3342], ["H", 0.0, 0.8333, 0.3342], ["H", 1.0, 0.3333, 0.3342], ["Ga", 0.0016, 0.5092, 0.9953], ["Ga", 0.1657, 0.83, 0.0078], ["Ga", 0.992, 0.9952, 0.9999], ["Ga", 0.1685, 0.3384, 0.9996], ["Ga", 0.3362, 0.6711, 1.0], ["Ga", 0.3222, 0.1612, 0.0009], ["Ga", 0.4987, 0.4901, 0.9979], ["Ga", 0.665, 0.832, 0.9986], ["Ga", 0.5044, 0.0063, 0.9976], ["Ga", 0.6689, 0.3308, 0.0013], ["Ga", 0.8327, 0.6623, 0.0062], ["Ga", 0.8425, 0.1753, 0.9991], ["N", 0.1676, 0.6652, 0.0144], ["N", 0.3324, 0.9992, 0.0137], ["N", 0.1582, 0.1645, 0.0137], ["N", 0.3388, 0.5031, 0.0128], ["N", 0.5027, 0.8379, 0.0132], ["N", 0.4957, 0.3254, 0.0135], ["N", 0.665, 0.6638, 0.0124], ["N", 0.8298, 0.9992, 0.0132], ["N", 0.6717, 0.1668, 0.0138], ["N", 0.8344, 0.4987, 0.0145], ["N", 0.9986, 0.8319, 0.0145], ["N", 0.0044, 0.3435, 0.0128], ["Ga", 0.1664, 0.6634, 0.0548], ["Ga", 0.3361, 0.002, 0.0548], ["Ga", 0.1653, 0.1671, 0.054], ["Ga", 0.334, 0.5002, 0.0534], ["Ga", 0.5006, 0.8347, 0.0534], ["Ga", 0.4997, 0.3328, 0.0539], ["Ga", 0.6642, 0.6664, 0.0541], ["Ga", 0.8321, 0.0004, 0.0536], ["Ga", 0.6677, 0.166, 0.0538], ["Ga", 0.8341, 0.4979, 0.0548], ["Ga", 0.9995, 0.8346, 0.0559], ["Ga", 0.0004, 0.3348, 0.0532], ["N", 0.0, 0.5, 0.0676], ["N", 0.1667, 0.8333, 0.0676], ["N", 0.0, 0.0, 0.0676], ["N", 0.1667, 0.3333, 0.0676], ["N", 0.3333, 0.6667, 0.0676], ["N", 0.3333, 0.1667, 0.0676], ["N", 0.5, 0.5, 0.0676], ["N", 0.6667, 0.8333, 0.0676], ["N", 0.5, 0.0, 0.0676], ["N", 0.6667, 0.3333, 0.0676], ["N", 0.8333, 0.6667, 0.0676], ["N", 0.8333, 0.1667, 0.0676], ["Ga", 0.0, 0.5, 0.1085], ["Ga", 0.1667, 0.8333, 0.1085], ["Ga", 0.0, 0.0, 0.1085], ["Ga", 0.1667, 0.3333, 0.1085], ["Ga", 0.3333, 0.6667, 0.1085], ["Ga", 0.3333, 0.1667, 0.1085], ["Ga", 0.5, 0.5, 0.1085], ["Ga", 0.6667, 0.8333, 0.1085], ["Ga", 0.5, 0.0, 0.1085], ["Ga", 0.6667, 0.3333, 0.1085], ["Ga", 0.8333, 0.6667, 0.1085], ["Ga", 0.8333, 0.1667, 0.1085], ["N", 0.1667, 0.6667, 0.1218], ["N", 0.3333, 1.0, 0.1218], ["N", 0.1667, 0.1667, 0.1218], ["N", 0.3333, 0.5, 0.1218], ["N", 0.5, 0.8333, 0.1218], ["N", 0.5, 0.3333, 0.1218], ["N", 0.6667, 0.6667, 0.1218], ["N", 0.8333, 1.0, 0.1218], ["N", 0.6667, 0.1667, 0.1218], ["N", 0.8333, 0.5, 0.1218], ["N", 0.0, 0.8333, 0.1218], ["N", 1.0, 0.3333, 0.1218], ["Ga", 0.1667, 0.6667, 0.1627], ["Ga", 0.3333, 1.0, 0.1627], ["Ga", 0.1667, 0.1667, 0.1627], ["Ga", 0.3333, 0.5, 0.1627], ["Ga", 0.5, 0.8333, 0.1627], ["Ga", 0.5, 0.3333, 0.1627], ["Ga", 0.6667, 0.6667, 0.1627], ["Ga", 0.8333, 1.0, 0.1627], ["Ga", 0.6667, 0.1667, 0.1627], ["Ga", 0.8333, 0.5, 0.1627], ["Ga", 0.0, 0.8333, 0.1627], ["Ga", 1.0, 0.3333, 0.1627], ["N", 0.0, 0.5, 0.176], ["N", 0.1667, 0.8333, 0.176], ["N", 0.0, 0.0, 0.176], ["N", 0.1667, 0.3333, 0.176], ["N", 0.3333, 0.6667, 0.176], ["N", 0.3333, 0.1667, 0.176], ["N", 0.5, 0.5, 0.176], ["N", 0.6667, 0.8333, 0.176], ["N", 0.5, 0.0, 0.176], ["N", 0.6667, 0.3333, 0.176], ["N", 0.8333, 0.6667, 0.176], ["N", 0.8333, 0.1667, 0.176], ["Ga", 0.0, 0.5, 0.2169], ["Ga", 0.1667, 0.8333, 0.2169], ["Ga", 0.0, 0.0, 0.2169], ["Ga", 0.1667, 0.3333, 0.2169], ["Ga", 0.3333, 0.6667, 0.2169], ["Ga", 0.3333, 0.1667, 0.2169], ["Ga", 0.5, 0.5, 0.2169], ["Ga", 0.6667, 0.8333, 0.2169], ["Ga", 0.5, 0.0, 0.2169], ["Ga", 0.6667, 0.3333, 0.2169], ["Ga", 0.8333, 0.6667, 0.2169], ["Ga", 0.8333, 0.1667, 0.2169], ["N", 0.1667, 0.6667, 0.2303], ["N", 0.3333, 1.0, 0.2303], ["N", 0.1667, 0.1667, 0.2303], ["N", 0.3333, 0.5, 0.2303], ["N", 0.5, 0.8333, 0.2303], ["N", 0.5, 0.3333, 0.2303], ["N", 0.6667, 0.6667, 0.2303], ["N", 0.8333, 1.0, 0.2303], ["N", 0.6667, 0.1667, 0.2303], ["N", 0.8333, 0.5, 0.2303], ["N", 0.0, 0.8333, 0.2303], ["N", 1.0, 0.3333, 0.2303], ["H", 0.3333, 1.0, 0.2516], ["H", 0.1667, 0.1667, 0.2516], ["H", 0.3333, 0.5, 0.2516], ["H", 0.5, 0.8333, 0.2516], ["H", 0.6667, 0.6667, 0.2516], ["H", 0.6667, 0.1667, 0.2516], ["H", 0.8333, 0.5, 0.2516], ["H", 0.0, 0.8333, 0.2516], ["H", 1.0, 0.3333, 0.2516], ["O", 0.1054, 0.7113, 0.6893], ["O", 0.6788, 0.3421, 0.9638], ["La", 0.1222, 0.4851, 0.7984], ["Tm", 0.9718, 0.3261, 0.6468], ["O", 0.0624, 0.2128, 0.7522], ["La", 0.3202, 0.3602, 0.7554], ["Tm", 0.5796, 0.2028, 0.8794], ["O", 0.226, 0.5366, 0.9047], ["O", 0.5924, 0.1937, 0.721], ["O", 0.7473, 0.2515, 0.6607], ["N", 0.7287, 0.3792, 0.85], ["Tm", 0.5869, 0.9894, 0.7128], ["O", 0.849, 0.6237, 0.8979], ["O", 0.8752, 0.3625, 0.9088], ["O", 0.269, 0.5474, 0.7459], ["O", 0.2872, 0.1372, 0.9631], ["O", 0.3111, 0.7332, 0.7949], ["O", 0.3773, 0.2104, 0.6244], ["O", 0.6226, 0.0549, 0.8593], ["Tm", 0.8523, 0.1648, 0.7686], ["O", 0.2861, 0.0432, 0.8015], ["O", 0.0967, 0.2542, 0.9073], ["O", 0.2204, 0.8232, 0.8675], ["O", 0.8015, 0.9989, 0.9087], ["O", 0.2793, 0.3809, 0.8002], ["La", 0.7468, 0.5069, 0.7952], ["O", 0.5962, 0.3679, 0.9077], ["La", 0.9575, 0.4901, 0.8679], ["Tm", 0.2248, 0.0137, 0.8768], ["Tm", 0.2004, 0.373, 0.8686], ["O", 0.4743, 0.8365, 0.9096], ["O", 0.7219, 0.5861, 0.7458], ["O", 0.8818, 0.7629, 0.7943], ["La", 0.4123, 0.9319, 0.8239], ["Tm", 0.4279, 0.7497, 0.7594], ["O", 0.9451, 0.5026, 0.7284], ["O", 0.9747, 0.8661, 0.7369], ["Tm", 0.9622, 0.6757, 0.6516], ["Tm", 0.7717, 0.2198, 0.8289], ["Tm", 0.725, 0.8269, 0.6685], ["O", 0.2777, 0.132, 0.7476], ["O", 0.0612, 0.9853, 0.9055], ["Tm", 0.7499, 0.8184, 0.8171], ["Tm", 0.7974, 0.3228, 0.7055], ["O", 0.1548, 0.3336, 0.6257], ["La", 0.0722, 0.9922, 0.7796], ["La", 0.6261, 0.3796, 0.6471], ["O", 0.7892, 0.5854, 0.6226], ["N", 0.9643, 0.2782, 0.8523], ["Tm", 0.7485, 0.7841, 0.755], ["Tm", 0.0523, 0.3942, 0.9346], ["La", 0.3212, 0.8066, 0.6558], ["Tm", 0.9643, 0.1004, 0.8747], ["Tm", 0.8093, 0.4759, 0.9318], ["Tm", 0.4367, 0.5801, 0.8233], ["Tm", 0.6441, 0.5255, 0.8728], ["Tm", 0.1432, 0.5486, 0.7108], ["La", 0.3147, 0.8654, 0.9362], ["O", 0.1512, 0.1145, 0.6876], ["Tm", 0.3324, 0.5005, 0.6444], ["N", 0.0022, 0.5512, 0.9577], ["La", 0.4901, 0.1456, 0.7645], ["O", 0.4916, 0.9951, 0.6226], ["O", 0.0169, 0.343, 0.6913], ["O", 0.4968, 0.7711, 0.8453], ["Tm", 0.6385, 0.8817, 0.8781], ["O", 0.5519, 0.887, 0.6737], ["O", 0.3837, 0.082, 0.9087], ["O", 0.3399, 0.6609, 0.6218], ["O", 0.3391, 0.0142, 0.6741], ["O", 0.4138, 0.1296, 0.8517], ["O", 0.8413, 0.0391, 0.6737], ["La", 0.4453, 0.6073, 0.9342], ["O", 0.3366, 0.6931, 0.9624], ["O", 0.2931, 0.5908, 0.6783], ["O", 0.8729, 0.7683, 0.6781], ["O", 0.9725, 0.9548, 0.9627], ["O", 0.8676, 0.1817, 0.961], ["O", 0.5038, 0.4675, 0.9602], ["O", 0.6129, 0.0636, 0.7939], ["O", 0.1664, 0.1525, 0.8532], ["O", 0.1755, 0.3388, 0.9616], ["O", 0.6202, 0.6833, 0.8983], ["O", 0.4147, 0.4243, 0.8559], ["Tm", 0.3121, 0.7008, 0.8741], ["O", 0.6957, 0.8583, 0.6257], ["Tm", 0.8825, 0.6482, 0.7157], ["Tm", 0.9918, 0.1462, 0.7067], ["N", 0.5034, 0.0335, 0.9589], ["O", 0.5101, 0.5034, 0.6273], ["O", 0.653, 0.6063, 0.8308], ["O", 0.659, 0.8234, 0.9598], ["N", 0.8748, 0.3558, 0.7916], ["Tm", 0.485, 0.2372, 0.9431], ["La", 0.8469, 0.812, 0.9218], ["La", 0.2113, 0.9612, 0.7139], ["O", 0.857, 0.166, 0.6187], ["O", 0.8016, 0.139, 0.726], ["O", 0.5691, 0.7062, 0.7855], ["O", 0.6169, 0.827, 0.7299], ["N", 0.1321, 0.8549, 0.628], ["N", 0.2218, 0.5445, 0.8432], ["Tm", 0.6776, 0.0457, 0.6435], ["O", 0.8449, 0.9795, 0.7839], ["Tm", 0.2166, 0.0622, 0.6494], ["O", 0.5056, 0.3395, 0.7881], ["Tm", 0.6874, 0.0148, 0.9427], ["Tm", 0.3564, 0.2463, 0.8252], ["Tm", 0.118, 0.1365, 0.9408], ["O", 0.7733, 0.4893, 0.6821], ["O", 0.9986, 0.5084, 0.6267], ["O", 0.3958, 0.9056, 0.7366], ["O", 0.8204, 0.909, 0.8558]]}, "definitions": "The barrier for holes is the channel's valence edge less the insulator's, and that for electrons is the insulator's conduction edge less the channel's. By our own rule, the glass's valence edge passes over one filled level for every 20 anions, which in oxides usually puts it 0.2 to 0.7 eV under the highest, and with nitrogen can put it further. Its conduction edge passes over up to as many empty levels that are spread over fewer than ten atoms.", "run_times": ["r²SCAN and HSE06 on the channel's crystal in our DFT code (4 atoms): 11 s on 16 vCPUs (Intel Xeon).", "melt, quench and vibrations of the glass with PET-MAD, 6 runs (97 atoms): 993 to 2,987 s each on 4 vCPUs (AMD EPYC, Intel Xeon).", "r²SCAN relaxation of the glass in our DFT code, 6 runs (97 atoms): 182 to 923 s each on 16 vCPUs (AMD EPYC, Intel Xeon).", "levels of the glass in our DFT code, once with HSE06 and twice with dielectric-dependent PBE0, 6 runs (97 atoms): 268 to 730 s each on 16 vCPUs (AMD EPYC, Intel Xeon).", "melt and quench of the insulator on the channel with PET-MAD, 10 runs (281 atoms): 1,071 to 1,629 s each on 16 vCPUs (AMD EPYC).", "r²SCAN relaxation of the stack in our DFT code, 10 runs (371 atoms): 504 to 968 s each on 16 vCPUs (AMD EPYC, Intel Xeon)."]}